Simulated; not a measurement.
{"material": "amorphous As₂₀Se₆₀Te₂₀", "nominal_atomic_percent": {"As": 20.0, "Se": 60.0, "Te": 20.0}, "how_its_cells_were_made": "A learned potential (a NEP) cooled 6 melts of about 100 atoms (starting temperature 1200 K) at 0.7 K/ps, under 0.3 GPa, and another, PET-MAD, annealed them. VASP, in r²SCAN+rVV10 without spin, then relaxed each glass's atoms and volume at 0 K. The melts were cooled under a load, which was chosen to bring six trial glasses near their measured densities. So fast a quench leaves more disorder than a real glass has, and the composition may really crystallise or unmix.", "cell": "Number 6 of 6. One cell's values scatter about the glass's.", "atoms_in_the_cell": {"As": 20, "Se": 60, "Te": 20}, "structure": {"method": "A learned potential's quench, last relaxed in r²SCAN+rVV10 by our DFT code.", "cubic_cell_side_angstrom": 14.578, "positions_angstrom": {"As": [[0.09, 7.46, 3.27], [5.37, 11.02, 4.37], [6.34, 14.05, 9.08], [7.31, 11.18, 7.47], [6.92, 11.52, 1.15], [14.44, 5.24, 12.95], [12.74, 9.35, 7.14], [2.46, 10.23, 11.57], [2.05, 7.8, 9.14], [2.1, 1.32, 9.11], [12.52, 4.34, 3.44], [7.4, 12.39, 12.07], [13.65, 11.48, 4.44], [7.68, 4.69, 5.46], [1.82, 13.07, 2.66], [14.25, 11.31, 9.56], [9.97, 14.53, 11.49], [2.23, 1.07, 12.82], [0.88, 10.04, 0.71], [7.63, 7.5, 7.15]], "Se": [[6.16, 13.07, 14.04], [4.21, 6.73, 8.86], [3.51, 0.63, 4.3], [4.69, 7.34, 5.6], [1.67, 14.0, 7.68], [13.4, 9.04, 9.43], [4.78, 4.39, 0.81], [9.18, 0.98, 13.52], [8.97, 4.7, 1.76], [0.57, 13.58, 0.64], [5.51, 12.29, 10.64], [3.75, 3.73, 6.79], [8.71, 12.84, 2.18], [11.54, 1.68, 10.7], [9.43, 6.98, 1.65], [2.71, 10.16, 9.15], [8.89, 6.76, 5.2], [0.22, 13.58, 4.39], [0.13, 5.09, 2.75], [2.36, 8.26, 0.07], [11.97, 12.28, 9.58], [0.17, 10.45, 6.35], [0.7, 0.62, 10.93], [11.99, 3.2, 0.27], [12.84, 2.25, 2.28], [11.53, 14.02, 0.52], [12.77, 6.41, 11.66], [2.54, 13.48, 13.86], [6.54, 1.84, 6.59], [9.29, 10.0, 6.72], [8.46, 12.95, 8.59], [7.25, 1.22, 10.3], [9.44, 8.44, 8.5], [6.83, 9.35, 3.57], [9.69, 3.37, 5.37], [12.46, 7.63, 4.25], [13.0, 7.04, 6.47], [4.33, 0.77, 11.72], [12.83, 3.55, 5.7], [0.28, 2.79, 8.36], [9.81, 9.69, 11.69], [7.07, 12.42, 5.42], [1.93, 7.88, 11.54], [10.84, 6.88, 14.27], [6.83, 1.58, 2.66], [13.64, 2.98, 13.21], [7.63, 10.01, 12.5], [13.81, 8.33, 1.17], [5.94, 7.32, 0.36], [1.62, 10.62, 2.93], [3.44, 5.18, 2.64], [7.27, 5.13, 7.82], [1.3, 4.67, 11.1], [11.32, 0.18, 4.18], [3.18, 4.46, 12.68], [5.15, 12.48, 2.45], [7.73, 4.23, 14.34], [0.24, 11.24, 11.88], [9.4, 6.33, 10.92], [12.78, 5.4, 9.53]], "Te": [[12.03, 13.28, 12.68], [5.01, 3.26, 11.38], [4.76, 1.87, 1.17], [2.62, 5.74, 5.74], [11.39, 12.7, 5.65], [10.28, 4.97, 8.71], [10.55, 2.14, 8.41], [10.18, 10.98, 2.97], [12.49, 14.15, 7.92], [12.5, 11.91, 1.5], [9.4, 3.39, 12.61], [11.2, 9.36, 13.79], [5.72, 8.32, 10.19], [4.69, 9.38, 14.43], [8.79, 0.93, 5.26], [6.96, 6.38, 11.67], [0.83, 3.17, 5.89], [5.22, 2.63, 4.59], [4.76, 7.59, 3.01], [3.86, 13.86, 6.4]]}}, "density": {"method": "The volume that VASP's r²SCAN+rVV10 gave after the learned potential's quench.", "known_error": "It was about 4% under the measured density in 32 chalcogenide glasses and films.", "g_per_cm3": 4.71}, "thermal_conductivity": {"method": "Calculated by the harmonic theory of Allen and Feldman, in r²SCAN+rVV10 without spin, by our plane-wave PAW DFT code. That relaxed the cell's atoms again at its volume, to 0.003 eV/Å, and found its force constants by perturbation theory, at 300 eV and Γ. They were interpolated to 4×4×4 wavevectors. The long-ranged forces of the Born charges are left out in this cell, where the filled and empty levels at that k-point, which may be a defect's, lie within 0.5 eV, and the levels there are smeared by 0.05 eV. A mode's diffusivity sums its couplings to the others by the heat flux, and we gave that sum's delta function a Gaussian's standard deviation of 0.32 meV, which is four spacings of the lower half of the modes. The modes have Bose–Einstein statistics, and the structure is frozen at every temperature. Anharmonicity, the long free paths of sound waves, any electrons' heat and a film's interfaces are left out.", "known_error": "It usually reads low, and it failed its check on changes. For about 35 chalcogenide glasses and films at room temperature, it gave a median of about 0.75 of the measured value, and 0.6 to 1.15 for eight in ten. Most bulk selenides read about 0.7, as did Ge₂Sb₂Te₅, the best-measured film, while one laboratory's films and two Te-rich glasses mostly read high. It followed the changes among bulk Ge–Ga–Se glasses, but among like tellurides it did worse than assuming none. Other temperatures are unchecked, and many such glasses soften or crystallise below 600 K.", "at_300_k_w_per_m_k": 0.141, "along_x_y_and_z_at_300_k_w_per_m_k": [0.13, 0.141, 0.152], "by_temperature_w_per_m_k": {"100 K": 0.131, "150 K": 0.137, "200 K": 0.139, "250 K": 0.14, "300 K": 0.141, "400 K": 0.142, "500 K": 0.142, "600 K": 0.142}}, "run_times": ["r²SCAN+rVV10 relaxation, perturbation theory and Allen–Feldman sums in our DFT code (100 atoms): 1,227 s on 16 vCPUs (AMD EPYC)."]}